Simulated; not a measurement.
{"formula": "CaPtO3", "space_group": "P6_322", "property": "band gap", "method": {"name": "HSE06, without phonons or spin–orbit coupling, but for the values that name the coupling", "program": "dft", "known_error": "We have no test on such crystals, and in our tests on nine compounds of Pd, Pt or Ir without moments, none an oxide, fluoride or chloride, HSE06 missed the measured gap by 0.3 eV on average, either way."}, "notes": ["If this gap lies between the filled and the empty d levels of Pt, excitations within that shell can absorb light far below it.", "HSE06's band edges were sought on its k-mesh, at points where the ground state's bands lie at or near their edges, and where its own levels pointed to a narrower gap. So a place that symmetry doesn't fix is usually taken from those bands, and is only rough.", "The change that spin–orbit coupling makes to the gap is from HSE06 made self-consistent with it.", "Coordinates of k are in the reciprocal axes of the conventional cell."], "values": {"band_gap_eV": 3.78, "gap_type": "indirect", "valence_top_at": "M", "conduction_bottom_at": "near k = (0.5, 0, 0.46)", "least_direct_gap_eV": 4.06, "least_direct_gap_at": "M", "band_gap_with_spin_orbit_eV": 3.56, "least_direct_gap_with_spin_orbit_eV": 3.8}, "structure": {"cell": {"a": 5.369, "c": 5.508}, "sites": [["Ca", "2c", "1/3", "2/3", 0.25], ["Pt", "2b", 0, 0, 0.25], ["O", "6g", 0.722, 0, 0]], "relaxed_in": "r²SCAN", "starting_structure": "a calculated one from the Alexandria database"}, "ground_state": {"method": "r²SCAN", "program": "dft", "energy_above_hull_meV_per_atom": 82, "band_gap_eV": 2.4, "band_gap_with_spin_orbit_eV": 2.18, "magnetic_order": "none"}, "notes_on_the_results": {"notes": ["The remaining notes are on the crystal's structure and ground state.", "The crystal lies 82 meV per atom above another structure of this formula, a measured one (COD 9010961) in space group Cmcm."]}, "run_times": {"this_property": ["HSE06 single point with band energies, 2 runs (10 atoms): 11 s (3×3×3 k-mesh, bands at 3 k-points) and 32 s (100 k-points, bands at 8 k-points) on 16 vCPUs (AMD EPYC).", "HSE06+SOC single point with band energies (10 atoms, 3×3×3 k-mesh, bands at 3 k-points): 86 s on 16 vCPUs (AMD EPYC).", "Together these used 34 vCPU-minutes."]}}